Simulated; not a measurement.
{"formula": "FrF3", "space_group": "P2_12_12_1", "property": "spin–orbit splittings at the band edges", "method": {"name": "r²SCAN with spin–orbit coupling", "program": "dft", "known_error": "In our tests on 11 semiconductors with no atom heavier than tellurium, r²SCAN's split-off energies were typically 5% under the measured ones (in Carrier and Wei, arXiv:cond-mat/0403409), while its gaps are usually too narrow, and its spin splittings have had only one test against measurement (Sakano et al., arXiv:1205.3005)."}, "notes": ["The bands, and so the gap, were made self-consistent with spin–orbit coupling, with no atom moved.", "Coordinates of k are in the reciprocal axes of the conventional cell.", "The remaining notes are on the crystal's structure and ground state.", "Nearly all the compounds of Fr from which the hull is built are copies of like elements' compounds, so a missing competing phase is likelier than usual.", "DFT overbinds the F₃⁻ ion. In our test of the free ion, F⁻ and F₂ bind by 1.03 eV in CCSD(T), but by 1.76 in r²SCAN and 1.24 in HSE06. So a crystal that holds it can seem more stable than it is, by about that difference for each ion. In our tests on three salts of Br₃⁻ and I₃⁻, which are measured from the solid halogens, r²SCAN and HSE06 differed by under 0.1 eV, against 0.6 to 0.7 for those of F₃⁻.", "The gap of a halide in r²SCAN is typically 25 to 35% too narrow, by our tests.", "With spin–orbit coupling a gap in r²SCAN is usually too narrow, so it needn't be nearer the real one than the gap without."], "caution": "Some of these results are doubtful; see the notes after them.", "values": {"r²SCAN_gap_without_the_coupling_eV": 2.8, "r²SCAN_gap_with_the_coupling_eV": 2.65, "valence_top_at": "near k = (0.39, 0, 0.21)", "conduction_bottom_at": "near k = (0, 0.47, 0.39)", "valence_spin_splitting_meV": 24, "valence_spin_splitting_coefficient_α_eV_Å": 0.18, "conduction_spin_splitting_meV": 0}, "structure": {"cell": {"a": 4.7, "b": 7.401, "c": 10.452}, "sites": [["Fr", "4a", 0.0911, 0.0015, 0.3752], ["F", "4a", 0.0721, 0.7664, 0.6795], ["F", "4a", 0.074, 0.4223, 0.417], ["F", "4a", 0.1792, 0.4214, 0.8652]], "relaxed_in": "r²SCAN", "starting_structure": "a guess, made by putting other elements into another crystal's structure, with its cell estimated from like compounds, by learned potentials and a fit to DFT's volumes"}, "ground_state": {"method": "r²SCAN", "program": "dft", "energy_above_hull_meV_per_atom": 0, "magnetic_order": "none"}, "notes_on_the_results": {"notes": ["Without the coupling, the valence edge at Γ has three levels within 92 meV. With it, the second pair of levels there lies 57 meV lower than the first, and the third 119 meV lower. The closest fit to one threefold level has a split-off energy of 63 meV. That doesn't count as a value, since without the coupling another level lies only 21 meV beyond them, and may be among those pairs.", "Without the coupling, the conduction edge isn't a threefold level that lies clear of the other bands, so it gets no split-off energy.", "Spins at the valence edge: the band's two branches lie 24 meV apart. The edge lies 0.198 Å⁻¹ from the zone-boundary point k = (0.5, 0, 0), where time reversal makes them meet, and 12 meV higher than the band there. Near that point they part by 2αk, with a linear coefficient α of 0.18 eV Å along [1 0 0] and next to nothing across it. The spins keep mostly to one axis, along [1 0 0]. Their component along it makes up 100% of their squared length, with each direction of k weighted by its splitting squared. Rashba's pattern makes up 0% of the spins' squared length, with the same weights.", "Spins at the conduction edge: the band's two branches lie within 1 meV of each other. At the zone-boundary point k = (0, 0.5, 0.5) the level is fourfold, or nearly, so no one linear coefficient describes it.", "The remaining notes are on the crystal's structure and ground state.", "The crystal's relaxation began in space group P2_1 with 16 atoms in the primitive cell, and ended within 0.03 Å of the higher symmetry of space group P2_12_12_1.", "Rough estimates put some other structures of this formula higher. They rest partly on a stored DFT result in the DFT code's r²SCAN, and partly on a structure that a learned potential relaxed, and DFT didn't."]}, "run_times": {"this_property": ["r²SCAN+SOC single point with band energies (16 atoms, 30 k-points, with a search for the band edges over many further k-points): 30 min on 16 vCPUs (Intel Xeon)."]}}